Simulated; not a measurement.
{"material": "amorphous Zr₅₁Ti₄₉ oxide", "nominal_atomic_percent": {"O": 66.67, "Ti": 16.33, "Zr": 17.0}, "how_its_cells_were_made": "The learned potential PET-MAD-S 1.6 cooled 6 melts of about 100 atoms (starting temperature 3400 to 4100 K) at 76 to 90 K/ps, with its pressure corrected to DFT's, to 45% of their starting temperature, and then to 300 K in a few ps. VASP, in r²SCAN+rVV10 without spin, then relaxed each glass's atoms and volume at 0 K. Springs kept the hot anions from pairing. So fast a quench leaves more disorder than a real glass has, and the composition may really crystallise or unmix.", "cell": "Number 5 of 6. One cell's values scatter about the glass's.", "atoms_in_the_cell": {"O": 66, "Ti": 16, "Zr": 17}, "structure": {"method": "A learned potential's quench, last relaxed in r²SCAN+rVV10 by our DFT code.", "cubic_cell_side_angstrom": 10.446, "positions_angstrom": {"O": [[3.68, 6.93, 1.34], [5.14, 3.96, 3.91], [5.87, 3.17, 0.77], [3.31, 0.25, 9.81], [1.99, 9.63, 3.49], [5.84, 8.46, 10.38], [8.39, 9.11, 0.52], [0.27, 5.18, 5.59], [3.15, 4.39, 2.38], [10.21, 10.3, 2.33], [0.34, 2.96, 2.33], [0.46, 1.8, 7.69], [0.95, 0.18, 5.46], [5.55, 6.33, 6.96], [5.54, 10.2, 6.71], [1.44, 5.02, 0.29], [2.83, 6.96, 3.57], [8.16, 5.36, 4.93], [8.23, 1.31, 6.85], [4.26, 8.71, 8.18], [0.86, 2.34, 10.33], [4.7, 6.1, 9.52], [4.46, 9.46, 4.32], [2.42, 6.96, 9.07], [9.26, 4.52, 0.2], [8.99, 7.72, 4.33], [8.72, 2.41, 4.7], [1.94, 8.81, 0.57], [6.3, 3.22, 6.03], [5.05, 1.69, 2.93], [6.65, 8.5, 2.67], [3.23, 1.79, 5.0], [7.88, 3.8, 2.84], [10.08, 7.5, 10.25], [6.76, 8.16, 5.47], [7.81, 9.6, 8.49], [2.95, 9.21, 6.25], [9.06, 10.39, 4.91], [8.44, 6.4, 2.05], [5.7, 1.09, 9.18], [7.29, 6.28, 10.26], [1.34, 4.22, 8.1], [1.22, 9.56, 8.32], [4.07, 9.5, 1.77], [0.61, 2.74, 5.2], [6.2, 0.37, 1.19], [3.06, 6.56, 6.25], [8.49, 1.66, 1.15], [0.86, 7.61, 5.39], [2.85, 1.93, 1.99], [3.78, 4.0, 7.45], [2.85, 4.32, 5.0], [9.27, 8.71, 6.81], [6.51, 4.21, 8.6], [6.02, 5.91, 2.1], [8.97, 4.03, 7.39], [7.96, 6.8, 7.84], [0.47, 7.89, 2.3], [0.6, 5.42, 3.13], [6.72, 0.47, 4.29], [2.96, 1.29, 7.6], [8.35, 2.27, 9.16], [10.44, 0.17, 10.25], [3.32, 3.26, 10.28], [5.13, 6.45, 4.44], [0.03, 6.89, 7.84]], "Ti": [[7.13, 7.81, 0.93], [1.94, 3.42, 1.15], [4.27, 5.85, 2.74], [2.79, 10.4, 4.94], [1.78, 6.0, 4.78], [9.9, 1.37, 5.85], [9.0, 8.07, 8.58], [10.18, 1.44, 1.37], [2.68, 8.42, 2.26], [1.53, 0.69, 8.98], [7.55, 2.98, 7.57], [3.63, 2.84, 3.5], [5.67, 10.08, 2.98], [6.33, 5.95, 8.65], [0.06, 9.02, 0.81], [4.45, 0.22, 8.12]], "Zr": [[1.76, 7.84, 7.38], [7.57, 9.88, 6.28], [4.8, 4.79, 5.88], [10.1, 3.54, 9.06], [10.43, 9.16, 4.11], [7.3, 4.49, 1.04], [7.2, 6.79, 3.81], [3.02, 4.97, 9.15], [4.76, 8.12, 6.01], [3.83, 8.18, 10.09], [2.1, 2.93, 6.64], [9.35, 6.65, 6.1], [6.76, 2.54, 4.09], [9.78, 4.02, 4.08], [10.32, 6.06, 1.32], [7.55, 0.49, 10.1], [4.6, 1.62, 0.7]]}}, "density": {"method": "The volume that VASP's r²SCAN+rVV10 gave after the learned potential's quench.", "known_error": "It was 4% from the measured density (root mean square) in 45 oxide glasses and dense films.", "g_per_cm3": 4.91}, "thermal_conductivity": {"method": "Calculated by the harmonic theory of Allen and Feldman, in r²SCAN+rVV10 without spin, by our plane-wave PAW DFT code. That relaxed the cell's atoms again at its volume, to 0.003 eV/Å, and found its force constants by perturbation theory, at 500 eV and Γ. They were interpolated to 4×4×4 wavevectors, with the long-ranged forces of the Born charges. A mode's diffusivity sums its couplings to the others by the heat flux, and we gave that sum's delta function a Gaussian's standard deviation of 1.2 meV, which is four spacings of the lower half of the modes. The modes have Bose–Einstein statistics, and the structure is frozen at every temperature. Anharmonicity, the long free paths of sound waves, any electrons' heat and a film's interfaces are left out.", "known_error": "It usually reads low, and it failed its check on films. For about 55 bulk oxide glasses at room temperature, it gave a median 0.8 of the measured value, and 0.65 to 1.1 for eight in ten. About a quarter of those were measured as diffusivities, which we multiplied by our own heat capacities. For 19 oxide and nitride films the median was 0.8 too, but that range was 0.5 to 1.6, and it predicted the changes between one laboratory's films no better than assuming none. In–Zn and In–Ga–Zn oxides read 0.45 to 0.75, and no oxide of Hf or Zr could be checked. Other temperatures are nearly unchecked, and the cold values can be much lower still, as Si₃N₄'s was at 100 K.", "cautions": ["Some of these results are doubtful; see the notes after them."], "at_300_k_w_per_m_k": 1.15, "along_x_y_and_z_at_300_k_w_per_m_k": [1.19, 1.1, 1.14], "by_temperature_w_per_m_k": {"100 K": 0.525, "150 K": 0.764, "200 K": 0.937, "250 K": 1.06, "300 K": 1.15, "400 K": 1.25, "500 K": 1.31, "600 K": 1.35}, "notes_on_the_results": {"cautions": ["In this cell, some interpolated modes away from Γ are imaginary, and are left out."]}}, "dielectric_response": {"method": "Perturbation theory in r²SCAN+rVV10 by our DFT code, on a shifted 2×2×2 mesh, with the ions' part from the harmonic modes at Γ. One soft mode can dominate that part in a cell.", "known_error": "These weren't themselves checked against measurements. In 356 oxide cells both constants were a median 2% above those of a method in VASP, whose static constant erred by about 25% against measured oxides. That one was 1.6 to 1.8 times too high for five of nine films with much La or Zr, and only 0.4 to 0.6 of the four highest measured constants, those of Nb₂O₅, SrTa₂O₆, LaLuO₃ and a bismuth borate.", "electronic_dielectric_constant": 5.29, "static_dielectric_constant": 39.4, "mean_born_charges_e": {"O": -2.63, "Ti": 5.05, "Zr": 5.47}}, "run_times": ["r²SCAN+rVV10 relaxation, perturbation theory with a field and Allen–Feldman sums in our DFT code (99 atoms): 488 s on 16 vCPUs (AMD EPYC)."]}